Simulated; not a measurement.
{"formula": "NaPtF6", "space_group": "R-3", "property": "band gap", "method": {"name": "HSE06, without phonons or spin–orbit coupling", "program": "dft", "known_error": "In our one test on a magnet of a 4d or 5d metal HSE06's gap was about 2 eV wider than the measured one, and in 44 magnetic insulators of 3d metals it missed by 0.7 eV on average."}, "notes": ["The least direct gap is taken within one spin.", "HSE06 with spin–orbit coupling isn't set up here for magnets.", "Spin–orbit coupling, which is left out, may change this gap.", "Coordinates of k are in the reciprocal axes of the conventional cell.", "The remaining notes are on the crystal's structure and ground state.", "The ground state's two gaps alone don't show whether spin–orbit coupling has inverted the bands.", "Without a U, r²SCAN can turn an insulating oxide or halide with moments into a metal.", "The magnetic orders were compared without spin–orbit coupling, which is strong on Pt, and can change which is lowest.", "r²SCAN can give a metal moments that are too large, or that the real one lacks, and can choose the wrong order."], "caution": "The crystal's structure or ground state is in some doubt; see the notes after the results.", "values": {"band_gap_eV": 1.41, "gap_type": "indirect", "valence_top_at": "zone-boundary point k = (0.5, 0, 0.5)", "conduction_bottom_at": "Γ", "least_direct_gap_eV": 1.61, "least_direct_gap_at": "zone-boundary point k = (0.5, 0, 0.5)", "band_gap_with_spin_orbit_eV": null, "sizes_of_the_largest_moments_within_atomic_spheres_μB": {"Pt": 0.45}}, "structure": {"cell": {"a": 5.179, "c": 14.702}, "sites": [["Na", "3a", 0, 0, 0], ["Pt", "3b", 0, 0, 0.5], ["F", "18f", -0.0067, 0.293, 0.5757]], "relaxed_in": "r²SCAN", "starting_structure": "a calculated one, made by putting other elements into a structure from the Materials Project or the Crystallography Open Database and relaxing it with the learned potential PET-OMat"}, "ground_state": {"method": "r²SCAN", "program": "dft", "energy_above_hull_meV_per_atom": 0, "band_gap_eV": 0.0, "band_gap_with_spin_orbit_eV": 0.19, "magnetic_order": "ferromagnetic", "kind_of_order_is_decided_in_this_method": false}, "notes_on_the_results": {"notes": ["Both edges belong to the minority spin.", "The structure was relaxed as a metal's, since r²SCAN leaves it no gap.", "The remaining notes are on the crystal's structure and ground state.", "The magnetic order is undecided, since the lowest states are too close to rank with confidence.", "The Pt ions lie on a symmetry axis and, by a rough count from the net moment, may have their d level partly filled. Uniform strains that split it led to no clearly lower state, but no run started from a Jahn–Teller distortion that alternates from ion to ion. So r²SCAN could have missed a gap that needs such a distortion, or an order of the orbitals or charges.", "Spin–orbit coupling takes the ground state's largest spin moment from 0.39 to 0.21 μB."]}, "run_times": {"this_property": ["HSE06 single point with band energies, 2 runs (8 atoms, 196 k-points, spin-polarised): 42 s (bands at 3 k-points) and 1.7 min (bands at 7 k-points) on 16 vCPUs."]}}